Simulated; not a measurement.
{"material": "amorphous Ge₃₇Se₆₃", "family": "infrared chalcogenide glasses", "design": {"base": "Se", "second": "Ge", "second_percent": 37, "third": null, "third_percent": 0, "fourth": null, "fourth_percent": 0}, "nominal_atomic_percent": {"Ge": 37.0, "Se": 63.0}, "method": "One cell of this glass, which learned potentials quenched from the melt and DFT then relaxed. One cell's values scatter about the glass's. The melts were cooled under a load, which was chosen to bring six trial glasses near their measured densities. So fast a quench leaves more disorder than a real glass has, and the composition may really crystallise or unmix. VASP then calculated the cells in r²SCAN+rVV10 at one k-point, without spin. A cell counts as relaxed if no force is over 0.15 eV/Å. A learned potential proposes how the ions follow a strain or a field, and directions in which it slides are pinned. That can leave one cell's modulus a fifth too high. The moduli are Voigt's averages, an upper bound. Neighbours are counted within 0.4 Å of the sum of their covalent radii but not across four-membered rings, and their means are over the atoms. The mean bond length averages each kind of bond's median. The formation energy is from the elements' crystals and molecules, whose runs had their own cutoff and k-meshes, with no correction. The electrons' responses are plain r²SCAN's. The spectrum is of independent electrons on a finer mesh, with the empty bands raised by HSE06's shift. Tauc's line is fitted where α is 100,000 to 400,000 per cm. The index is at 1550 nm, from that spectrum alone. The index leaves out the defects' absorption, below the Tauc gap or under 0.25 eV in r²SCAN. A nearly gapless cell's index can be a fifth from the others'.", "check_against_measurements": {"summary": "Against measurements on chalcogenide films and glasses, this method's mean error, and its root-mean-square error in a change, were: density 3% low and 4% (32 cases, and 1 with no value); Young's modulus 14% low and 20% (32 cases); index 7% high and 11% (18 cases); dielectric constant κ 4% high and 24% (8 cases, and 2 with no value); Tauc gap 22% low and 29% (27 cases). Over amorphous materials of all sorts, they were 1% high and 2% for 50 bond lengths, and 1% high and 13% for 53 coordination numbers. Between like materials the Tauc gap did no better than predicting no change. There were too few cases to judge dielectric constant κ. No formation energy or thermal conductivity was compared.", "properties": {"density": {"bar": "met", "least_change_taken_as_resolved": "10%"}, "Young's modulus": {"bar": "missed, with an error in a change of 20%, against a bar of 13% and 44% for predicting no change", "least_change_taken_as_resolved": "22%"}, "refractive index": {"bar": "missed, with an error in a change of 11%, against a bar of 3.5% and 22% for predicting no change", "least_change_taken_as_resolved": "13%"}, "mean bond length": {"bar": "missed, with an error in a change of 2.7% among films, against a bar of 2% and 22% for predicting no change", "least_change_taken_as_resolved": "4%"}, "mean coordination number": {"bar": "missed, with an error in a change of 13% (15% among films), against a bar of 10% and 69% for predicting no change", "least_change_taken_as_resolved": "17%"}}, "failed": {"Tauc gap, between like materials": "an error in a change of 29%, against a bar of 9% and 24% for predicting no change"}}, "atoms_in_the_cell": {"Ge": 37, "Se": 63}, "density_g_per_cm3": 4.357, "youngs_modulus_gpa": 20.848, "mean_coordination": 2.7, "mean_bond_length_angstrom": 2.389, "formation_energy_ev_per_atom": -0.187, "static_dielectric_constant": 11.13, "refractive_index": 2.697, "tauc_gap_ev": 1.277, "bulk_modulus_gpa": 15.037, "shear_modulus_gpa": 8.215, "electronic_dielectric_constant": 6.952, "hse06_gap_between_levels_at_gamma_ev": 1.374, "failures": [], "structure_from_the_learned_potential": {"cubic_cell_side_angstrom": 14.193, "positions_angstrom": {"Ge": [[3.654, 1.078, 4.426], [11.988, 5.71, 0.982], [13.654, 10.563, 5.349], [10.43, 0.084, 9.997], [13.113, 9.287, 1.644], [3.212, 6.417, 12.067], [5.177, 6.628, 1.045], [10.36, 2.448, 4.472], [11.075, 10.735, 10.631], [8.389, 5.294, 14.098], [5.277, 10.169, 6.266], [9.017, 4.937, 11.132], [5.024, 8.468, 9.528], [0.161, 5.517, 12.99], [3.599, 11.863, 9.083], [10.344, 2.959, 1.84], [2.879, 14.149, 13.022], [13.966, 6.827, 5.999], [8.447, 11.034, 4.874], [6.005, 0.429, 0.014], [12.26, 2.647, 11.247], [1.917, 2.944, 11.574], [12.009, 12.421, 3.063], [1.079, 13.192, 3.303], [6.718, 7.991, 3.844], [11.808, 12.591, 12.831], [10.434, 14.094, 6.443], [4.528, 4.832, 4.219], [2.519, 1.013, 8.147], [12.712, 8.446, 8.203], [9.4, 3.462, 8.38], [0.618, 11.377, 0.17], [7.64, 12.152, 12.049], [1.935, 8.998, 7.528], [8.502, 13.955, 2.827], [1.404, 3.519, 5.649], [4.574, 0.439, 11.2]], "Se": [[6.159, 12.312, 14.062], [11.15, 8.45, 9.982], [4.954, 9.584, 4.021], [6.929, 8.153, 1.498], [0.518, 12.751, 5.624], [8.473, 6.898, 12.351], [7.135, 11.537, 6.804], [13.685, 4.727, 4.967], [0.266, 6.775, 8.361], [1.321, 8.391, 5.091], [7.446, 1.459, 1.534], [0.968, 10.559, 2.399], [8.584, 1.355, 9.166], [2.646, 11.803, 13.231], [10.578, 14.043, 1.791], [0.127, 4.136, 10.657], [9.796, 4.138, 6.159], [13.854, 10.487, 7.926], [3.245, 9.873, 10.35], [4.688, 6.23, 10.227], [9.719, 5.7, 1.874], [4.011, 7.94, 13.674], [9.194, 3.378, 12.946], [10.356, 0.231, 12.397], [12.411, 1.104, 9.285], [3.427, 6.147, 2.584], [3.653, 2.349, 9.896], [6.475, 1.465, 12.108], [8.463, 0.853, 4.984], [3.671, 13.126, 3.542], [7.18, 9.322, 9.869], [13.357, 7.061, 2.434], [8.752, 8.678, 4.806], [11.07, 10.295, 2.1], [7.477, 11.831, 2.853], [13.702, 9.483, 13.544], [3.246, 4.876, 6.244], [1.723, 13.299, 9.373], [6.658, 5.778, 4.725], [12.727, 3.526, 1.439], [13.342, 13.254, 0.351], [10.663, 11.853, 5.276], [5.572, 13.042, 9.735], [6.807, 9.85, 12.132], [4.965, 8.019, 7.219], [12.166, 1.067, 5.13], [3.287, 4.211, 13.021], [10.2, 10.785, 12.887], [4.376, 0.958, 6.738], [11.773, 7.739, 6.155], [9.828, 12.112, 9.146], [1.126, 7.305, 11.551], [7.59, 4.776, 9.243], [6.208, 4.581, 0.485], [3.808, 1.164, 0.602], [12.034, 6.442, 12.955], [0.653, 2.288, 7.547], [11.059, 4.569, 9.838], [3.337, 11.447, 6.746], [13.112, 11.887, 10.97], [1.57, 2.045, 3.813], [5.282, 2.648, 3.614], [0.85, 1.108, 12.585]]}}, "structure_relaxed_by_dft": {"cubic_cell_side_angstrom": 14.294, "positions_angstrom": {"Ge": [[3.544, 1.241, 4.463], [12.1, 5.747, 1.049], [13.82, 10.609, 5.586], [10.611, 0.086, 10.094], [13.288, 9.352, 1.599], [3.305, 6.298, 12.012], [5.262, 6.678, 0.879], [10.474, 2.399, 4.658], [11.334, 10.864, 10.774], [8.48, 5.283, 14.274], [5.277, 10.154, 6.476], [9.069, 5.001, 11.261], [5.234, 8.097, 9.619], [0.184, 5.493, 13.153], [3.004, 11.917, 9.543], [10.46, 2.949, 2.038], [2.899, 14.22, 13.05], [14.023, 6.978, 6.044], [8.375, 11.113, 4.863], [6.046, 0.389, 14.192], [12.326, 2.673, 11.435], [1.898, 2.949, 11.725], [12.117, 12.39, 3.252], [1.12, 13.224, 3.404], [6.666, 8.094, 3.811], [12.001, 12.722, 12.972], [10.252, 14.078, 6.52], [4.523, 4.941, 4.007], [2.296, 1.383, 8.138], [12.955, 8.486, 8.4], [9.523, 3.446, 8.551], [0.673, 11.471, 0.112], [7.345, 12.404, 11.603], [2.213, 9.025, 7.752], [8.594, 14.067, 2.796], [1.313, 3.773, 5.512], [4.493, 0.501, 11.197]], "Se": [[6.152, 12.387, 13.796], [11.457, 8.553, 10.23], [4.933, 9.674, 4.165], [6.9, 8.295, 1.463], [0.626, 12.787, 5.719], [8.476, 6.916, 12.54], [7.125, 11.628, 6.824], [13.683, 4.972, 4.835], [0.2, 6.644, 8.382], [1.298, 8.553, 5.177], [7.634, 1.395, 1.328], [1.047, 10.616, 2.343], [8.704, 1.365, 9.385], [2.605, 11.858, 13.099], [10.771, 14.126, 1.954], [0.081, 4.149, 10.84], [9.839, 4.087, 6.305], [14.226, 10.486, 8.183], [3.569, 9.456, 10.454], [4.676, 5.818, 10.132], [9.827, 5.693, 1.972], [4.466, 7.9, 13.336], [9.239, 3.403, 13.032], [10.47, 0.209, 12.49], [12.511, 1.253, 9.399], [3.447, 6.276, 2.361], [3.587, 2.475, 9.991], [6.382, 1.564, 12.145], [8.432, 0.887, 4.933], [3.69, 13.337, 3.728], [7.462, 8.9, 9.976], [13.532, 7.133, 2.421], [8.727, 8.771, 4.74], [11.242, 10.306, 2.158], [7.498, 11.975, 2.811], [13.882, 9.556, 13.598], [3.197, 5.128, 5.976], [1.374, 13.872, 9.176], [6.658, 5.833, 4.57], [12.813, 3.535, 1.52], [13.491, 13.341, 0.454], [10.599, 11.85, 5.304], [5.234, 13.141, 9.709], [7.106, 9.985, 12.02], [5.208, 7.9, 7.24], [12.163, 0.933, 5.451], [3.24, 4.207, 13.213], [10.449, 10.899, 12.997], [4.204, 1.335, 6.762], [11.865, 7.972, 6.346], [10.148, 12.193, 9.166], [1.179, 7.243, 11.726], [7.681, 4.762, 9.36], [6.327, 4.575, 0.635], [3.847, 0.968, 0.631], [12.149, 6.466, 13.114], [0.604, 2.942, 7.592], [11.135, 4.624, 10.009], [3.285, 11.339, 7.011], [13.343, 12.096, 11.106], [1.416, 2.118, 3.823], [5.17, 2.706, 3.456], [0.864, 1.114, 12.776]]}}, "run_times": ["melt and quench on a learned NEP in LAMMPS, and an anneal on PET-MAD-S 1.6, 6 runs (100 atoms): 695 to 2,226 s each on 4 vCPUs (AMD EPYC, Intel Xeon).", "r²SCAN+rVV10 relaxation in VASP, 6 runs (100 atoms): 314 to 1,450 s each on 16 vCPUs (AMD EPYC, Intel Xeon).", "r²SCAN response to a field in VASP, 4 runs (100 atoms): 1,008 to 1,135 s each on 16 vCPUs (Intel Xeon).", "r²SCAN+rVV10 force constants in VASP, 4 runs (100 atoms): 441 to 494 s each on 16 vCPUs (AMD EPYC, Intel Xeon).", "r²SCAN+rVV10 elastic constants in VASP, 6 runs (100 atoms): 695 to 1,020 s each on 16 vCPUs (AMD EPYC, Intel Xeon).", "HSE06 levels in VASP, 4 runs (100 atoms): 159 to 249 s each on 16 vCPUs (AMD EPYC, Intel Xeon).", "r²SCAN optical spectrum in VASP, 4 runs (100 atoms): 367 to 663 s each on 16 vCPUs (AMD EPYC, Intel Xeon)."]}